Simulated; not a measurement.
{"formula": "RuSbS", "space_group": "P2_1/c", "property": "point defect", "of": {"defect": "P on S's site"}, "method": {"name": "r²SCAN supercell at one k-point, searched from several starting structures in PBEsol, corrected for its size, and set against HSE06's band edges", "program": "VASP 6.6.1, with our DFT code for the band edges and the permittivity, and pydefect 0.10.1 for the correction", "known_error": "Twenty-four acceptors' levels were 0.26 eV from measured ones on average, and mostly too deep; formation energies were 0.5 eV off for Schottky and Frenkel pairs, nearly all in halides, and a like calculation of neutral oxygen vacancies was 0.8 eV off."}, "notes": ["Charges from +1 to −1 were calculated, in a supercell of 72 atoms whose images lie 11.7 Å apart. There, at one mean-value k-point, away from Γ, VASP relaxed eight defect structures with PBEsol, and then, with r²SCAN, the best at each charge that the defect held. A relaxation stops, often at its first step in the second functional, once it is predicted to gain under 4 meV more in the first or 8 meV in the second, and that gain is counted. One that runs out of steps may have up to 50 meV left. The size correction (after Kumagai and Oba) uses a static permittivity of 26 to 28 by axis.", "This method has missed carriers that trap themselves on low-spin Co in its oxides, so it may miss one on Ru here, and a level near a band edge may in truth be deeper."], "caution": "Some of these results are doubtful; see the notes after them.", "structure": {"cell": {"a": 6.221, "b": 6.158, "c": 6.232, "beta": 111.59}, "sites": [["Ru", "4e", 0.204, 0.0124, 0.1974], ["Sb", "4e", 0.3506, 0.6287, 0.1291], ["S", "4e", 0.1471, 0.1321, 0.8204]], "relaxed_in": "r²SCAN", "starting_structure": "a calculated one from the Materials Project"}, "values": {"host_band_gap_eV": 1.54, "stable_charges": [0, -1], "transition_levels": [{"charges": "0/-1", "above_valence_band_eV": 0.05, "below_conduction_band_eV": 1.49, "kind": "probably a shallow acceptor"}], "formation_energy_with_fermi_level_at_valence_band_top_eV": {"0": 0.94, "-1": 0.99}, "formation_energy_with_fermi_level_in_mid_gap_eV": 0.22, "growth_for_these_energies": {"favours_the_defect": "most", "chemical_potentials_from_elements_at_0_K_eV": {"P": -0.73, "S": -0.75}, "in_equilibrium_with": ["solid RuSb₂ from the Materials Project", "solid RuPS from our own calculations"]}, "unpaired_electrons": {"0": 1, "-1": 0}}, "ground_state": {"method": "r²SCAN", "program": "our DFT code", "energy_above_hull_meV_per_atom": 0, "magnetic_order": "none"}, "repeats": [{"of": "the study of a defect", "report": ["With r²SCAN, our DFT code recomputed the charge states that are stable or nearly so, on VASP's structures, with its own PAW files and elemental energies. The conditions of growth, the permittivity and HSE06's shift of the band edges weren't recomputed. Our DFT code's orbitals weren't examined, so VASP's runs decide which states count, and which of them move with a band edge. VASP's values are in brackets. Counting from the valence-band top, it has (0/−1) at 0.06 eV (0.05 eV). The defect's formation energy in mid-gap is 0.20 eV (0.22 eV).", "VASP finds no donor level, and the states that our DFT code repeated give none."], "run_times": {"this_calculation": ["Our DFT code, r²SCAN single point, 3 runs (72 atoms, 1 k-point): from 61 s (charged cell) to 2.1 min (spin-polarised) on 4 vCPUs (Intel Xeon), summing to 4.2 min.", "pydefect, finite-size charge corrections: 2 s on 4 vCPUs (AMD EPYC).", "Our DFT code, r²SCAN single point with band energies (12 atoms, 96 k-points, bands at 26 k-points): 31 s on 4 vCPUs (Intel Xeon).", "Together these used 19 vCPU-minutes."]}}], "notes_on_the_results": {"notes": ["Aligned by the mean electrostatic potential, HSE06's valence-band top lies 0.35 eV below r²SCAN's, and its conduction-band bottom 0.14 eV above r²SCAN's, whose gap is 1.05 eV with the supercell's settings. These values leave out spin–orbit coupling, which hardly changes the ground state's gap. Unless it is said below, a deep level stays put while those edges move, so its depth changes by that edge's shift.", "At a charge of 0 the hole has a wide orbital made of the band's own states, so that hole's energy is counted from the valence-band top, and moves with it from r²SCAN to HSE06.", "At a charge of −1, it has 3 Ru at 2.35 to 2.38 Å and 1 Sb at 2.56 Å, where S had 3 Ru at 2.32 to 2.39 Å and 1 Sb at 2.59 Å. At a charge of 0, with one unpaired electron, it has 3 Ru at 2.35 to 2.38 Å and 1 Sb at 2.56 Å, where S had 3 Ru at 2.32 to 2.39 Å and 1 Sb at 2.59 Å.", "With the Fermi level less than 0.55 eV below the conduction-band bottom its energy is below zero, so it would form until it had pushed the Fermi level back.", "The level (0/−1) is probably shallow, since nearly all of its depth is the correction for the cell's size. Only the nearest neighbours are listed, so longer bonds may be left out.", "The remaining notes are on the crystal's structure and ground state.", "Without spin–orbit coupling, a narrow gap in r²SCAN of a compound of Sb, Te, Hg or Tl can be too wide as well as too narrow."]}, "run_times": {"this_property": ["Our DFT code, r²SCAN single point (12 atoms, 40 k-points): 8 s on 4 vCPUs (Intel Xeon).", "Our DFT code, HSE06 single point with band energies (12 atoms, 72 k-points, bands at 6 k-points): 2.6 min on 16 vCPUs (Intel Xeon).", "Our DFT code, r²SCAN single point with band energies (12 atoms, 96 k-points, bands at 4 k-points): 9 s on 4 vCPUs (Intel Xeon).", "Our DFT code, r²SCAN DFPT Γ-point phonons, permittivity and Born charges with their ground state (12 atoms, 5×5×5 k-mesh, further k-points of its own for the field's response): 84 s on 16 vCPUs (AMD EPYC).", "pydefect, finite-size charge corrections, 7 runs: 2 to 3 s each on 4 vCPUs (AMD EPYC), summing to 19 s.", "Its runs, timed or not, include those on the perfect crystal, and any on an element, but not those behind its hull of competing phases."]}}